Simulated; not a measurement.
{"formula": "Na2O", "space_group": "Fm-3m", "property": "relaxed structure and ground state", "method": {"name": "revPBE", "program": "dft", "in_general": "The crystal is relaxed with density functional theory in a plane-wave PAW code, using revPBE, a GGA functional, with spin. DFT starts from a learned potential's guess (PET-MAD or PET-OMat) where that lies near the starting structure, and from the starting structure too where the guess goes far. A few collinear magnetic orders are tried wherever a moment survives, and the relaxation keeps the starting symmetry unless such an order lowers it. All this is at 0 K, for perfectly ordered crystals, without zero-point energy, spin–orbit coupling, a Hubbard U or long-range dispersion forces."}, "values": {"volume_Å3_per_atom": 15.25, "density_g_per_cm3": 2.25, "formation_energy_eV_per_atom": -1.098, "band_gap_eV": 1.85, "least_direct_gap_eV": 1.85, "magnetic_order": "none"}, "structure": {"cell": {"a": 5.677}, "sites": [["Na", "8c", 0.25, 0.25, 0.25], ["O", "4a", 0, 0, 0]], "relaxed_in": "revPBE", "starting_structure": "a measured one from the Crystallography Open Database", "before_relaxation": {"space_group": "Fm-3m", "cell": {"a": 5.55}, "sites": [["Na", "8c", 0.25, 0.25, 0.25], ["O", "4a", 0, 0, 0]]}}, "measured": ["Measured at an unlisted temperature: a = 5.550 Å (Zintl et al., Zeitschrift für Elektrochemie und angewandte physikalische Chemie 40, 588, 1934; COD 1010876). Cells that old were often given in kX units, and so may be 0.2% too short. The relaxed volume is 7.0% larger."], "notes_on_the_results": {"notes": ["Relaxed Na₂O: space group Fm-3m, 3 atoms in the primitive cell, 15.25 Å³ per atom, 2.25 g/cm³", "Neighbours: Na has 4 O at 2.46 Å [NaO₄ tetrahedron]. O has 8 Na at 2.46 Å [ONa₈ cube]. The shortest Na–Na distance is 2.84 Å.", "Formation energy: −1.098 eV per atom, from bcc Na (space group Im-3m) and O₂ molecules.", "Magnetism: no moments survive from a start with parallel spins.", "Band gap (revPBE): 1.85 eV, direct, at Γ. The valence bands are as high at a point near k = (0.2, 0.2, 0), to within 0.01 eV. Here k is in the reciprocal axes of the conventional cell."]}, "run_times": {"this_calculation": ["revPBE single point, 2 runs (3 atoms): 4 s (6×6×6 k-mesh, spin-polarised) and 4 s (9×9×9 k-mesh) on 4 vCPUs (AMD EPYC).", "revPBE relaxation (3 atoms, 6×6×6 k-mesh, 6 steps): 5 s on 4 vCPUs (AMD EPYC).", "revPBE single point with band energies, 2 runs (3 atoms, 6×6×6 k-mesh): 3 s (bands at 9 k-points) and 4 s (bands at 52 k-points) on 4 vCPUs (AMD EPYC).", "Together these used 80 vCPU-seconds."]}}